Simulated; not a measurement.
{"formula": "Dy2Fe17C3", "space_group": "R-3m", "property": "Bader charges", "method": {"name": "r²SCAN, with Bader's analysis of the density", "program": "our DFT code", "known_error": "In our tests on ten compounds of lanthanides with 4f in the core, our DFT code's charge on the lanthanide was 0.03 to 0.08 e higher than VASP's, and no other element's differed by more."}, "notes": ["Sites are numbered by element in the order of the structure's list, and are given only where an element's atoms differ by 0.05 e or more.", "A Bader charge is not an oxidation state: in a salt it's usually smaller, and in an alloy it also counts how the atoms share the space.", "Our own script averages the atoms' charges, and gives any maximum of the density on a bond between two like atoms of a non-metal or metalloid to those atoms.", "Electrons between the atoms, as in an electride, count as an atom's unless the density has a maximum there.", "The remaining notes are on the crystal's structure and ground state.", "Dy is calculated as trivalent, with its 4f electrons held in the core, so their moment and levels are left out. Its PAW file is pslibrary's, regenerated with an added f projector that was set by agreement with VASP.", "r²SCAN puts the magnetic metals Cr, Fe and Co too low in energy beside many of their compounds, so one that has been made can seem unstable, most of all where that element is among its competing phases.", "r²SCAN can give a metal moments that are too large, or that the real one lacks, and can choose the wrong order."], "structure": {"cell": {"a": 8.699, "c": 12.532}, "sites": [["Dy", "6c", 0, 0, 0.3414], ["Fe", "6c", 0, 0, 0.0963], ["Fe", "9d", 0.5, 0, 0.5], ["Fe", "18f", 0.2834, 0, 0], ["Fe", "18h", 0.1628, 0.8372, 0.1796], ["C", "9e", 0.5, 0, 0]], "relaxed_in": "r²SCAN", "starting_structure": "a calculated one from the Materials Project"}, "values": {"mean_charges_e": {"Dy": 1.68, "Fe": 0.05, "C": -1.42}, "charges_of_unlike_sites_e": {"Fe1": 0.08, "Fe2": -0.08, "Fe3": 0.09, "Fe4": 0.08}, "mean_basin_volumes_Å3": {"Dy": 15.2, "Fe": 12.5, "C": 10.5}}, "ground_state": {"method": "r²SCAN", "program": "our DFT code", "energy_above_hull_meV_per_atom": 46, "magnetic_order_without_4f_moments": "ferromagnetic"}, "run_times": {"this_property": ["Our DFT code, r²SCAN single point with Bader charges (22 atoms, 400 k-points, spin-polarised): 93 s on 16 vCPUs (AMD EPYC)."]}}